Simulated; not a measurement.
{"formula": "KTl2Pb2Br7", "space_group": "Imm2", "property": "orbital make-up of the electronic states", "method": {"name": "r²SCAN+rVV10, with Löwdin's projections of the states", "program": "our DFT code", "known_error": "In our tests on 61 crystals, our DFT code and VASP agreed within 0.05 eV on a centre and 1 point on a share nine times in ten, but another choice of orbitals often changes a share by 10 to 60% of itself, and typically moves a centre by 0.1 eV, or by 0.3 for an early metal's d and 0.7 for a metal's p."}, "notes": ["Our DFT code projects the states on free atoms' orbitals, made orthogonal by Löwdin's method, and our own script averages over energy, so counts and shares are approximate.", "A shell's centre is the mean energy of the middle 80% of its filled states, over all its element's atoms, and its marks are the means around their 10% and 90% points. Its count includes its share of the bonds, so a formally empty shell has one too.", "Energies are from the valence-band top, and states are counted down to −17 eV. A shell may have gaps between its marks, so its centre is a mean and needn't be a level. Weight in a distant band can pull a mark far out, and the centre too.", "The shares of the highest filled and the lowest empty state are means over any states that are degenerate with them. Those within 0.3 eV can differ, since a flatter band nearby can outweigh that state.", "The rest of the states lies in shells that aren't named, such as most elements' outer s, or in no orbital, as between the atoms. Most metals' empty p shells aren't projected on, so their neighbours' counts and shares take in part of that weight.", "These states are calculated without spin–orbit coupling, which would split Br 4p, Pb 6p and Tl 6p.", "The remaining notes are on the crystal's structure and ground state.", "Without spin–orbit coupling, the gap in r²SCAN+rVV10 of a halide of Tl or Pb is typically about 10% too narrow.", "With spin–orbit coupling a gap in r²SCAN+rVV10 is usually too narrow, so it needn't be nearer the real one than the gap without."], "structure": {"cell": {"a": 5.108, "b": 25.996, "c": 6.863}, "sites": [["K", "2a", 0, 0, 0], ["Tl", "4d", 0, 0.2981, 0.514], ["Pb", "4d", 0, 0.391, 0.9486], ["Br", "2b", 0, 0.5, 0.8227], ["Br", "4d", 0, 0.1257, 0.2348], ["Br", "4d", 0, 0.2778, 0.0467], ["Br", "4d", 0, 0.4205, 0.3464]], "relaxed_in": "r²SCAN+rVV10", "starting_structure": "a calculated one from the Alexandria database"}, "values": {"filled_shells": {"K 3p": {"electrons_per_atom": 6.0, "centre_eV": -12.81, "lower_mark_eV": -12.9, "upper_mark_eV": -12.8}, "Tl 6s": {"electrons_per_atom": 2.0, "centre_eV": -3.91, "lower_mark_eV": -4.9, "upper_mark_eV": -0.8}, "Tl 6p": {"electrons_per_atom": 0.8, "centre_eV": null, "lower_mark_eV": null, "upper_mark_eV": -1.4}, "Pb 6s": {"electrons_per_atom": 2.0, "centre_eV": -6.84, "lower_mark_eV": -8.5, "upper_mark_eV": -0.8}, "Pb 6p": {"electrons_per_atom": 1.4, "centre_eV": null, "lower_mark_eV": null, "upper_mark_eV": -1.8}, "Br 4p": {"electrons_per_atom": 5.4, "centre_eV": -1.93, "lower_mark_eV": -3.4, "upper_mark_eV": -0.9}}, "shares_within_0.3_eV_of_the_valence_band_top_percent": {"Br 4p": 77, "Pb 6s": 18, "Tl 6s": 3, "Pb 6p": 1, "Tl 6p": 1, "the rest": 1}, "shares_within_0.3_eV_of_the_conduction_band_bottom_percent": {"Pb 6p": 49, "Tl 6p": 26, "Br 4p": 10, "Pb 6s": 1, "Tl 6s": 1, "the rest": 13}, "shares_of_the_highest_filled_state_percent": {"Br 4p": 77, "Pb 6s": 18, "Tl 6s": 3, "Pb 6p": 1, "Tl 6p": 1, "the rest": 1}, "shares_of_the_lowest_empty_state_percent": {"Pb 6p": 50, "Tl 6p": 23, "Br 4p": 10, "Pb 6s": 2, "Tl 6s": 1, "the rest": 13}}, "ground_state": {"method": "r²SCAN+rVV10", "program": "our DFT code", "energy_above_hull_meV_per_atom": 94, "magnetic_order": "none"}, "notes_on_the_results": {"notes": ["Part of Tl 6p lies far down, among the s bands, which pull its lower mark down to −14.3 eV, and can pull its centre too, which comes out at −4.28 eV, so neither is given as a value.", "Part of Pb 6p lies far down, among the s bands, which pull its lower mark down to −14.0 eV, and can pull its centre too, which comes out at −4.00 eV, so neither is given as a value.", "The highest energy at which K 3p holds most of the states is −12.73 eV, and the next band begins 2.30 eV above that."]}, "run_times": {"this_property": ["Our DFT code, r²SCAN+rVV10 single point with density of states (12 atoms, 5×5×5 k-mesh, 11×11×11 k-mesh for the density of states): 51 s on 16 vCPUs (AMD EPYC)."]}}